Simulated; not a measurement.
{"title": "HF breaking the Si–N back bond of (*NH)₂(*O)SiF, with NH₃ as the proton's relay, on amorphous Si₂N₂O with 1.7 NH₂, 3.4 OH and 3.4 NH per nm², at site 1", "sort": "cleavage of a back bond", "process": "chemical etching, by neutral molecules or atoms in a vacuum, with no ions, light or solvent", "equation": "(*NH)₂(*O)SiF + HF(g) + NH₃(g) → (*NH)(*O)SiF₂ + *NH₂ + NH₃(g)", "notation": "A star marks an atom that is bound to the rest of the solid, a dot a dangling bond, and (g) one molecule or atom in the gas.", "surface": "amorphous Si₂N₂O with 1.7 NH₂, 3.4 OH and 3.4 NH per nm². On the reacting Si atom, F took the place of OH. The values are those of this slab's site 1 alone, and a glass's other sites can differ widely, even with the same formula.", "molecules": ["HF, hydrogen fluoride", "NH₃, ammonia"], "series": [{"series": "A molecule breaks one of a surface atom's bonds (the etchant: HF; the surface: amorphous Si₂N₂O with 1.7 NH₂, 3.4 OH and 3.4 NH per nm²; the site: 1; the bond: to *NH (a back bond); the atom's end groups: F; the atom's bonds to the solid: 3)", "what_changes": "the proton's relay", "here": "NH₃"}, {"series": "A molecule breaks one of a surface atom's bonds (the etchant: HF; the proton's relay: NH₃; the surface: amorphous Si₂N₂O with 1.7 NH₂, 3.4 OH and 3.4 NH per nm²; the site: 1; the atom's end groups: F; the atom's bonds to the solid: 3; the kind of bond: one to the solid)", "what_changes": "the bond", "here": "to *NH (a back bond)"}, {"series": "A molecule breaks one of a surface atom's bonds (the etchant: HF; the proton's relay: NH₃; the surface: amorphous Si₂N₂O with 1.7 NH₂, 3.4 OH and 3.4 NH per nm²; the site: 1; the bond: to *NH (a back bond); the atom's bonds to the solid: 3)", "what_changes": "the atom's end groups", "here": "F"}, {"series": "A molecule breaks one of a surface atom's bonds (the etchant: HF; the proton's relay: NH₃; the atom's end groups: F; the atom's bonds to the solid: 3; the kind of bond: one to the solid)", "what_changes": "the surface and its site, and where an atom has unlike bonds the one that breaks", "here": "amorphous Si₂N₂O with 1.7 NH₂, 3.4 OH and 3.4 NH per nm²; site 1; (*NH)₂(*O)SiF; bond to *NH (a back bond)"}, {"series": "A molecule breaks one of a surface atom's bonds (the etchant: HF; the proton's relay: NH₃; the surface: amorphous Si₂N₂O with 1.7 NH₂, 3.4 OH and 3.4 NH per nm²; the site: 1; the atom's end groups at first: F; the kind of bond: one to the solid; the earlier steps' gas: HF)", "what_changes": "the number of earlier steps on that atom, and where an atom has unlike bonds the one that breaks", "here": "0, (*NH)₂(*O)SiF, bond to *NH (a back bond)"}], "method": {"slab": "The slab was cut from a glass that learned NEP potentials quenched from the melt, and that r²SCAN+rVV10 relaxed to zero stress. Its lower part is held, and the cut bonds there are capped with H. The learned PET-MAD-S 1.6 annealed both the glass and the slab's top, and r²SCAN+rVV10 then chose among several forms. For this record DFT relaxed all but the 43 held atoms of the slab's 114 (Si₃₅N₃₈H₂₃O₁₇F), in a periodic cell of 10.92 by 10.79 Å at 90° (1.18 nm²) that is 27.5 Å high. The cell's sides and the held atoms' places were set beforehand, with our DFT code, another plane-wave PAW code.", "dft": "Plane-wave PAW DFT in VASP 6.6.1, with a cutoff of 500 eV, the Γ point alone, Gaussian smearing of 0.01 eV and a dipole correction. Each gas is one molecule in a box, at the same cutoff. The PAW datasets are VASP's F_GW_new, H_GW, N_GW_new, O_GW_new and Si, whose projectors are applied in real space on slabs. Structures were converged on r²SCAN+rVV10's own forces, to 0.03 eV/Å unless a doubt says otherwise, by our optimiser, in which a learned potential only chooses the next point. Each energy is then a single point from a fresh start, with its total moment held at a whole number. Where a closed shell on a slab had orbitals that polarise easily, or a narrow gap, a start with opposed moments was tried too, and a triplet if that won, if the gap was narrow or, in r²SCAN+rVV10, if one atom had filled and empty levels close together. A molecule with a small gap was tried at other total moments. Other methods began from r²SCAN+rVV10's moments, and on a slab kept an open shell's total. The lowest state is given, and that search can miss a lower one. The values in HSE06-D3(BJ), rev-vdW-DF2 and RPBE are such single points on r²SCAN+rVV10's structures, and not those methods' own minima or saddles. RPBE has no dispersion term, so can put a state that dispersion binds, as it does a large adsorbed molecule, far too high. Short launches in RPBE start each run, seed its spins, and print the charges of r²SCAN+rVV10's orbitals, which they then hold still. Their energies and forces, of which VASP can warn, aren't used. HSE06's exact exchange is on VASP's coarser grid (PRECFOCK = Fast), which by an estimate puts about 1% of such cases off by 0.02 to 0.05 eV, or over 10% of a small value.", "search": "Paths were searched with the potential PET-MAD (PET-MAD-S 1.6, learned from r²SCAN without spin), with D3(BJ) added. From 2 choices of reacting atoms it relaxed 179 poses with the bonds half made, tried to climb from 27 of them to saddles, and drove the bonds from 16 other starts, and found 8 paths, repeats included. 3 of the lowest paths were then tried in DFT. The record gives one that runs downhill from the gas if there is one, and otherwise the lowest, preferring those without side reactions. Each saddle has a negative curvature in DFT, and was followed down on both sides. A lower path, or another reaction altogether, may exist. Any barrier between the gas and the path's start wasn't searched for in DFT. Beside those counts, a second search from 33 new starts, with another learned potential, offered DFT two further paths. The path that is given came from it. The lowest product was also sought by a second search, from new starts. Adsorbed forms were then sought again, by 350 relaxations on PET-MAD, this time also keeping those in which a proton passes to a base. Some began on the nearby NH₂ groups, which was only tried for hydrogen halides. DFT relaxed 4 of the new forms, which gave the adsorbed complex.", "zero_point_terms": "They are harmonic, from the vibrations of 14 atoms at and around the reacting bonds, with all the others held. DFT's are from central differences of 0.03 Å, which soften the turning of an X–H, so that a free H₂'s or HF's reads up to about 200i cm⁻¹. "}, "known_errors": ["Where 17 saddles from the same search were set against experiments, mostly for small molecules on silicon and metals, r²SCAN+rVV10's energy from the gas was off by 0.38 eV on average (70% of their mean size), and too low in 16. Against seven measured activation energies of eliminations from silanes, halodisilanes and germanes in the gas, r²SCAN+rVV10 with zero-point terms was off by 0.18 eV on average (8%), and missed our mark on the changes between like reactions (0.28 eV off, or about 100% of their mean size). On those molecules ωB97M-V (7%) and CCSD(T) (5%) met our marks. The highest step of one atom's removal didn't predict the measured activation energies of eight whole etches of Si and SiO₂, and missed our mark. Three of those, all by halogens or their atoms, had a stage for which no path to a stable product was found, and the other five were off by 0.8 eV on average (about 80%). These checks, and any counts of repeated searches, are from calculations in our DFT code, another code. The quickest 26 of 28 steps that were searched afresh in both codes had the same sort of outcome, though in one a search found only a part of the path. Their r²SCAN+rVV10 barriers and other energies differed by a mean 0.018 eV (under 2%), and by at most 0.05 eV but for two reaction energies (0.13 and 0.28 eV), whose searches probably found different products. The other 2 weren't compared.", "In a random 44 steps with a whole barrier, a harder search from another seed moved that by a mean 0.04 eV (3%), and lowered no highest saddle by over 0.05 eV, but in two it found only a barrier 0.3 or 0.5 eV (5 or 48%) higher. Of eight with a partial or stray path, it lowered one by 1.05 eV (75% of those barriers' mean). Of 11 with no barrier, it gave a saddle in one. ", "Energies are electronic ones, extrapolated to no smearing, with no zero-point, thermal or entropy terms and no spin–orbit coupling. They hold for this slab and coverage, and the slab's size wasn't varied for this case.", "A lower adsorbed form may still lie nearby. "], "doubts": ["This is one patch of 1.2 nm² of one glass, whose sites differ from each other and from other patches'. Its top has tetrahedra that share an edge, which may be unusually reactive.", "Some of these results are doubtful; see the notes after them."], "reacting_bonds": {"mechanism_searched": "The reacting Si atom gains F, and the N atom from which it parts gains H. The proton goes by way of NH₃, which takes it and gives up one of its own.", "site_and_mechanism": "by a relay", "bonds_to_form": ["Si82–F115", "N117–H116", "N81–H118"], "bonds_to_break": ["F115–H116", "N117–H118", "Si82–N81"]}, "outcome": "Two saddles were found on the path.", "values": [{"quantity": "barrier", "definition": "The energy of saddle 1 less that of the adsorbed complex. It's the path's largest rise from a minimum to a later saddle. The path itself starts 0.41 eV above the latter, and no barrier between those two was calculated.", "eV": {"r²SCAN+rVV10": 0.68, "HSE06-D3(BJ)": 0.72, "rev-vdW-DF2": 0.69, "RPBE": 0.79}, "agreement": "The slab's 3 methods with dispersion span 0.04 eV, or 6% of r²SCAN+rVV10's value.", "zero_point_term_to_add_eV": {"r²SCAN+rVV10": 0.03}}, {"quantity": "saddle's energy from the gas", "definition": "The energy of saddle 1 less that of the reactants apart. It's negative where the saddle lies below the gas's level.", "eV": {"r²SCAN+rVV10": -0.95, "HSE06-D3(BJ)": -0.82, "rev-vdW-DF2": -0.89, "RPBE": -0.05}, "agreement": "The slab's 3 methods with dispersion agree on the sign, and span 0.13 eV, or 14% of r²SCAN+rVV10's value. RPBE, without dispersion, has the same sign as r²SCAN+rVV10.", "zero_point_term_to_add_eV": {"r²SCAN+rVV10": 0.16}}, {"quantity": "reverse barrier", "definition": "The energy of saddle 1 less that of the path's end. It's the largest such rise on the way back from the path's end.", "eV": {"r²SCAN+rVV10": 0.82, "HSE06-D3(BJ)": 0.74, "rev-vdW-DF2": 0.64, "RPBE": 0.78}, "agreement": "The slab's 3 methods with dispersion span 0.18 eV, or 22% of r²SCAN+rVV10's value.", "zero_point_term_to_add_eV": {"r²SCAN+rVV10": -0.02}}, {"quantity": "adsorption energy", "definition": "The energy of the adsorbed complex less that of the reactants apart. It's negative where the gas binds, and includes a proton's move to a base. Only places near the reacting sites were searched.", "eV": {"r²SCAN+rVV10": -1.63, "HSE06-D3(BJ)": -1.54, "rev-vdW-DF2": -1.58, "RPBE": -0.84}, "agreement": "The slab's 3 methods with dispersion agree on the sign, and span 0.09 eV, or 6% of r²SCAN+rVV10's value. RPBE, without dispersion, has the same sign as r²SCAN+rVV10.", "zero_point_term_to_add_eV": {"r²SCAN+rVV10": 0.13}}, {"quantity": "reaction energy", "definition": "The energy of the products apart less that of the reactants apart. It's negative where the step releases energy. The surface after was relaxed from this path's end, and may not be in its lowest form.", "eV": {"r²SCAN+rVV10": -1.37, "HSE06-D3(BJ)": -1.17, "rev-vdW-DF2": -1.15, "RPBE": -0.73}, "agreement": "The slab's 3 methods with dispersion agree on the sign, and span 0.22 eV, or 16% of r²SCAN+rVV10's value. RPBE, without dispersion, has the same sign as r²SCAN+rVV10.", "zero_point_term_to_add_eV": {"r²SCAN+rVV10": 0.11}}, {"quantity": "reaction energy before anything leaves", "definition": "The energy of the path's end less that of the reactants apart.", "eV": {"r²SCAN+rVV10": -1.77, "HSE06-D3(BJ)": -1.56, "rev-vdW-DF2": -1.53, "RPBE": -0.83}, "agreement": "The slab's 3 methods with dispersion agree on the sign, and span 0.24 eV, or 14% of r²SCAN+rVV10's value. RPBE, without dispersion, has the same sign as r²SCAN+rVV10.", "zero_point_term_to_add_eV": {"r²SCAN+rVV10": 0.18}}, {"quantity": "desorption energy of what leaves", "definition": "The energy of the products apart less that of the path's end. It includes the surface's relaxation afterwards, and no barrier to it was searched for.", "eV": {"r²SCAN+rVV10": 0.4, "HSE06-D3(BJ)": 0.39, "rev-vdW-DF2": 0.38, "RPBE": 0.09}, "agreement": "The slab's 3 methods with dispersion agree on the sign, and span 0.02 eV, or 5% of r²SCAN+rVV10's value. RPBE, without dispersion, has the same sign as r²SCAN+rVV10.", "zero_point_term_to_add_eV": {"r²SCAN+rVV10": -0.07}}], "rate_constants": {"about": "log₁₀ of rates in s⁻¹ over one saddle at one site, by harmonic transition-state theory. Each takes its method's energies, and r²SCAN+rVV10's quantum vibrations of the atoms that the zero-point terms cover, with those under 50 cm⁻¹ raised to that. The spread is that of the methods with dispersion. It isn't the whole error, since tunnelling, other paths, anharmonic motion and the other atoms' entropy are left out. None is given where a barrier is too low for the theory, or from a molecule that the method binds by under 3kT. They haven't been checked against measurements, and aren't rates of growth or etching.", "tables": [{"of": "From the adsorbed complex over saddle 1. ", "rates": [{"celsius": 25, "log10_per_second": {"r²SCAN+rVV10": 0.1, "HSE06-D3(BJ)": -0.6, "rev-vdW-DF2": 0.0, "RPBE": -1.7}, "spread_in_decades": 0.7}, {"celsius": 250, "log10_per_second": {"r²SCAN+rVV10": 5.2, "HSE06-D3(BJ)": 4.8, "rev-vdW-DF2": 5.1, "RPBE": 4.1}, "spread_in_decades": 0.4}, {"celsius": 600, "log10_per_second": {"r²SCAN+rVV10": 7.8, "HSE06-D3(BJ)": 7.6, "rev-vdW-DF2": 7.8, "RPBE": 7.2}, "spread_in_decades": 0.2}]}, {"of": "Backwards from the path's end over saddle 1. The molecule can desorb instead, so this doesn't rank gases by how readily they react.", "rates": [{"celsius": 25, "log10_per_second": {"r²SCAN+rVV10": -2.2, "HSE06-D3(BJ)": -0.9, "rev-vdW-DF2": 0.8, "RPBE": null}, "spread_in_decades": 3.0}, {"celsius": 250, "log10_per_second": {"r²SCAN+rVV10": 3.3, "HSE06-D3(BJ)": 4.0, "rev-vdW-DF2": 5.0, "RPBE": null}, "spread_in_decades": 1.7}, {"celsius": 600, "log10_per_second": {"r²SCAN+rVV10": 6.1, "HSE06-D3(BJ)": 6.6, "rev-vdW-DF2": 7.1, "RPBE": null}, "spread_in_decades": 1.0}]}]}, "notes": ["In the adsorbed complex a proton is already shared or has passed to a base, and no other bond has changed. That is the lowest state found before the highest saddle.", "Where two minima follow each other on the path, the saddle between them wasn't located. They can differ in conformation or in bonding.", "A separate search over sites and conformers found no product of this equation alone that lies more than 0.05 eV below this path's."], "states": {"about": "All of these are r²SCAN+rVV10's, unless a key names another method. An atom's number is its place in the cell, and a bonded neighbour is any atom within about 1.3 times the sum of the covalent radii, which at a saddle can be a mere contact. Energies count from the surface before the step, with any arriving gas far away. An imaginary wavenumber is from DFT's curvature along a direction that the optimiser's model gave, so its size is roughly a lower limit. Stiff vibrations are the harmonic ones above 1300 cm⁻¹, of the atoms around the reacting bonds alone. A slab's gap and edges are those of the whole thin slab at its k-points, surface states and underside included, so they aren't the material's own. Where a molecule has no bound empty level, its LUMO is a state of its box. The dipole is the whole cell's, and is positive where its positive end is on top. Bader's charges are from VASP's smooth valence density, in basins that critic2 found, and in tests lay up to 0.23 e from those of our DFT code (about 6% of Si's, and 10% of H's). ", "in_order": [{"state": "the surface before the step", "is": "a minimum", "lengths_Å": {"Si82–N81": 1.71}, "stiff_vibrations_per_cm": [3521, 3565], "bonded_neighbours_Å": {"N81": "H101 1.01, Si82 1.71, Si63 1.73", "Si82": "F114 1.59, O69 1.64, N85 1.69, N81 1.71"}, "bader_charges_e": {"N81": -2.02, "Si82": 3.18}, "gap_eV": {"r²SCAN+rVV10": 4.44, "HSE06-D3(BJ)": 5.19}, "band_edges_from_the_vacuum_eV": {"r²SCAN+rVV10": {"highest_filled": -5.53, "lowest_empty": -1.09}, "HSE06-D3(BJ)": {"highest_filled": -6.2, "lowest_empty": -1.02}}, "dipole_e_Å": -0.07, "angles_deg": {"Si82–N81–Si63": 119}}, {"state": "the first arriving gas", "is": "a molecule of HF", "lengths_Å": {"F115–H116": 0.92}, "stiff_vibrations_per_cm": [4055], "bonded_neighbours_Å": {"F115": "H116 0.92", "H116": "F115 0.92"}, "bader_charges_e": {"F115": -0.77, "H116": 0.77}, "homo_lumo_gap_eV": {"r²SCAN+rVV10": 9.72, "HSE06-D3(BJ)": 10.73}}, {"state": "the second arriving gas", "is": "a molecule of NH₃", "lengths_Å": {"N117–H118": 1.01}, "stiff_vibrations_per_cm": [1663, 1665, 3449, 3570, 3574], "bonded_neighbours_Å": {"N117": "H119 1.01, H118 1.01, H120 1.01", "H118": "N117 1.01"}, "bader_charges_e": {"N117": -1.23, "H118": 0.41}, "homo_lumo_gap_eV": {"r²SCAN+rVV10": 6.21, "HSE06-D3(BJ)": 6.75}}, {"state": "the adsorbed complex", "is": "a minimum off the path, the lowest that was found before the step's heavy atoms react, which may lie at another site", "energy_eV": -1.63, "lengths_Å": {"N117–H116": 3.54, "F115–H116": 1.29, "N117–H118": 1.02, "H116–N111": 1.16, "F115–H110": 1.5}, "bonded_neighbours_Å": {"H110": "O109 1.01", "N111": "H112 1.02, H113 1.05, H116 1.16, Si84 1.77", "F115": "none", "H116": "N111 1.16", "N117": "H119 1.02, H118 1.02, H120 1.02", "H118": "N117 1.02"}, "bader_charges_e": {"H110": 0.72, "N111": -1.64, "F115": -0.8, "H116": 0.62, "N117": -1.26, "H118": 0.45, "sum over the atoms from the gas": -0.14}, "gap_eV": {"r²SCAN+rVV10": 4.48, "HSE06-D3(BJ)": 5.27}, "dipole_e_Å": -0.18, "other_bonds_since_the_reactants": "N111–H116 formed"}, {"state": "the path's start", "is": "a minimum", "energy_eV": -1.23, "lengths_Å": {"Si82–F115": 3.64, "N117–H116": 1.44, "N81–H118": 3.03, "F115–H116": 1.03, "N117–H118": 1.02, "Si82–N81": 1.71}}, {"state": "saddle 1", "is": "a saddle", "energy_eV": -0.95, "lengths_Å": {"Si82–F115": 2.28, "N117–H116": 1.21, "N81–H118": 3.35, "F115–H116": 1.2, "N117–H118": 1.03, "Si82–N81": 1.72}, "angles_deg": {"H116–F115–Si82": 114, "N81–Si82–F115": 83, "F115–H116–N117": 176, "H118–N117–H116": 108, "N117–H118–N81": 91, "Si82–N81–H118": 106}, "bonded_neighbours_Å": {"N81": "H101 1.01, Si63 1.72, Si82 1.72", "Si82": "F114 1.59, F115 2.28, O69 1.70, N85 1.71, N81 1.72", "F115": "H116 1.20, Si82 2.28", "H116": "F115 1.20, N117 1.21", "N117": "H119 1.01, H120 1.03, H118 1.03, H116 1.21", "H118": "N117 1.03"}, "bader_charges_e": {"N81": -1.99, "Si82": 3.19, "F115": -0.81, "H116": 0.63, "N117": -1.34, "H118": 0.5}, "gap_eV": {"r²SCAN+rVV10": 4.23, "HSE06-D3(BJ)": 4.9}, "dipole_e_Å": 0.08}, {"state": "intermediate 1", "is": "a minimum", "energy_eV": -1.12, "lengths_Å": {"Si82–F115": 1.8, "N117–H116": 1.06, "N81–H118": 3.22, "F115–H116": 1.55, "N117–H118": 1.05, "Si82–N81": 1.76}}, {"state": "intermediate 2", "is": "a minimum", "energy_eV": -1.28, "lengths_Å": {"Si82–F115": 1.63, "N117–H116": 1.01, "N81–H118": 1.58, "F115–H116": 3.36, "N117–H118": 1.12, "Si82–N81": 1.95}}, {"state": "saddle 2", "is": "a saddle", "energy_eV": -1.27, "lengths_Å": {"Si82–F115": 1.63, "N117–H116": 1.01, "N81–H118": 1.42, "F115–H116": 3.2, "N117–H118": 1.2, "Si82–N81": 1.98}, "angles_deg": {"H116–F115–Si82": 88, "N81–Si82–F115": 83, "F115–H116–N117": 96, "H118–N117–H116": 110, "N117–H118–N81": 180, "Si82–N81–H118": 97}, "imaginary_wavenumber_per_cm": 333, "bonded_neighbours_Å": {"N81": "H101 1.01, Si63 1.73, Si82 1.98", "Si82": "F115 1.63, F114 1.70, O69 1.67, N85 1.71, N81 1.98", "F115": "Si82 1.63", "H116": "N117 1.01", "N117": "H116 1.01, H120 1.03, H119 1.03, H118 1.20", "H118": "N117 1.20"}, "bader_charges_e": {"N81": -1.86, "Si82": 3.22, "F115": -0.86, "H116": 0.48, "N117": -1.37, "H118": 0.53}, "gap_eV": {"r²SCAN+rVV10": 4.3, "HSE06-D3(BJ)": 4.97}, "dipole_e_Å": 0.15}, {"state": "the path's end", "is": "a minimum", "energy_eV": -1.77, "lengths_Å": {"Si82–F115": 1.58, "N117–H116": 1.01, "N81–H118": 1.01, "F115–H116": 4.27, "N117–H118": 2.62, "Si82–N81": 3.03}, "bonded_neighbours_Å": {"N81": "H101 1.00, H118 1.01, Si63 1.70", "Si82": "F115 1.58, F114 1.60, O69 1.62, N85 1.68", "F115": "Si82 1.58", "H116": "N117 1.01", "N117": "H116 1.01, H119 1.02, H120 1.02", "H118": "N81 1.01"}, "bader_charges_e": {"N81": -1.67, "Si82": 3.23, "F115": -0.85, "H116": 0.43, "N117": -1.29, "H118": 0.43}, "gap_eV": {"r²SCAN+rVV10": 4.32, "HSE06-D3(BJ)": 4.99}, "dipole_e_Å": 0.13}, {"state": "the surface after the step", "is": "a minimum", "lengths_Å": {"Si82–F115": 1.58, "N81–H118": 1.01, "Si82–N81": 3.04}, "stiff_vibrations_per_cm": [1550, 3520, 3533, 3666], "bonded_neighbours_Å": {"N81": "H101 1.00, H118 1.01, Si63 1.71", "Si82": "F115 1.58, F114 1.60, O69 1.62, N85 1.68", "F115": "Si82 1.58", "H118": "N81 1.01"}, "bader_charges_e": {"N81": -1.67, "Si82": 3.23, "F115": -0.85, "H118": 0.43}, "gap_eV": {"r²SCAN+rVV10": 4.4, "HSE06-D3(BJ)": 5.14}, "band_edges_from_the_vacuum_eV": {"r²SCAN+rVV10": {"highest_filled": -5.51, "lowest_empty": -1.11}, "HSE06-D3(BJ)": {"highest_filled": -6.17, "lowest_empty": -1.03}}, "dipole_e_Å": -0.06}, {"state": "the leaving gas", "is": "a molecule of NH₃", "lengths_Å": {"N117–H116": 1.01}, "stiff_vibrations_per_cm": [1661, 1662, 3445, 3567, 3568], "bonded_neighbours_Å": {"H116": "N117 1.01", "N117": "H119 1.01, H116 1.01, H120 1.01"}, "bader_charges_e": {"H116": 0.4, "N117": -1.22}, "homo_lumo_gap_eV": {"r²SCAN+rVV10": 6.22, "HSE06-D3(BJ)": 6.75}}]}, "structures": {"about": "Positions in Å of the reacting groups and the atoms that hold them, with the vacuum along +z. The minima and saddles are r²SCAN+rVV10's. The slab is periodic in its plane, so two bonded atoms may be printed a cell apart.", "the path's start": "Si63 -0.18 5.07 13.72; O69 3.21 4.81 14.14; N81 0.62 4.57 15.16; Si82 2.24 5.05 15.45; N85 2.35 6.70 15.77; H101 0.34 3.69 15.57; F114 2.77 4.20 16.68; F115 2.08 6.99 18.53; H116 1.07 6.85 18.40; N117 -0.33 6.77 18.03; H118 -0.60 5.89 17.60; H119 -0.98 6.97 18.78; H120 -0.40 7.49 17.31", "saddle 1": "Si63 -0.16 5.05 13.73; O69 3.10 4.81 14.14; N81 0.64 4.51 15.16; Si82 2.24 4.99 15.58; N85 2.41 6.68 15.78; H101 0.15 3.92 15.82; F114 3.10 4.07 16.55; F115 1.30 5.19 17.65; H116 0.34 5.91 17.69; N117 -0.62 6.65 17.66; H118 -1.41 6.12 17.26; H119 -0.88 6.99 18.58; H120 -0.39 7.44 17.05", "saddle 2": "Si63 -0.13 5.08 13.74; O69 3.13 4.79 14.04; N81 0.71 4.66 15.19; Si82 2.61 5.06 15.61; N85 2.23 6.72 15.85; H101 0.56 3.70 15.48; F114 4.20 5.27 16.18; F115 2.40 3.92 16.75; H116 0.16 5.81 18.04; N117 -0.34 6.00 17.18; H118 0.14 5.38 16.27; H119 -1.33 5.71 17.23; H120 -0.26 7.00 16.95", "the path's end": "Si63 -0.26 5.04 13.71; O69 3.39 4.87 14.14; N81 0.34 4.52 15.22; Si82 3.24 5.26 15.70; N85 2.36 6.68 15.87; H101 0.10 3.62 15.60; F114 4.72 5.47 16.27; F115 2.72 4.12 16.67; H116 0.58 6.85 19.14; N117 0.41 6.60 18.17; H118 0.24 5.23 15.94; H119 -0.29 5.86 18.17; H120 0.01 7.40 17.70"}, "notes_on_the_results": {"doubts": ["The path's start lies 0.41 eV above the adsorbed complex. No path up to it was converged, so a higher saddle may lie there."]}, "run_times": ["r²SCAN+rVV10 relaxation in VASP, with the learned potential PET-MAD choosing the steps (114 atoms): 455 s on 16 vCPUs (AMD EPYC).", "r²SCAN+rVV10 single point in VASP, after a rough start in RPBE, 24 runs (114 to 120 atoms): 174 to 312 s each on 32 vCPUs (AMD EPYC, Intel Xeon).", "search for the lowest product with the learned potential PET-MAD and D3(BJ), 2 runs (116 to 120 atoms): 522 to 592 s each on 16 vCPUs (AMD EPYC).", "search for the step's paths with the learned potential PET-MAD and D3(BJ) (120 atoms): 9,464 s on 16 vCPUs (AMD EPYC).", "starts for a second search with the learned potential PET-MAD and D3(BJ) (120 atoms): 586 s on 8 vCPUs (AMD EPYC).", "searches for saddles and their ends with a learned potential, and not DFT (120 atoms): 171 s on one shared H100.", "single points on a second search's paths with the learned potential PET-MAD and D3(BJ) (120 atoms): 489 s on 4 vCPUs (AMD EPYC).", "r²SCAN+rVV10 relaxation in VASP, with the learned potential PET-MAD choosing the steps, 21 runs (114 to 120 atoms): 223 to 525 s each on 32 vCPUs (AMD EPYC, Intel Xeon).", "r²SCAN+rVV10 relaxation of a molecule in VASP, with the learned potential PET-MAD choosing the steps, 4 runs (2 to 4 atoms): 81 to 112 s each on 8 vCPUs (AMD EPYC, Intel Xeon).", "r²SCAN+rVV10 single point of a molecule in VASP, after a rough start in RPBE, 4 runs (2 to 4 atoms): 94 to 102 s each on 8 vCPUs (AMD EPYC).", "r²SCAN+rVV10 search for saddles and their ends in VASP, with the learned potential PET-MAD choosing the steps (120 atoms): 5,329 s on 32 vCPUs (Intel Xeon).", "first guesses at the step's saddles with the learned potential PET-MAD and D3(BJ) (116 atoms): 372 s on 16 vCPUs (AMD EPYC).", "relaxations with a learned potential, and not DFT (116 atoms): 42 s on one shared H100.", "checks of the proposed structures with the learned potential PET-MAD and D3(BJ) (116 atoms): 39 s on 8 vCPUs (AMD EPYC).", "rev-vdW-DF2 single point of a molecule in VASP, after a rough start in RPBE, 3 runs (2 to 4 atoms): 32 to 34 s each on 8 vCPUs (AMD EPYC).", "RPBE single point of a molecule in VASP, after a rough start in RPBE, 3 runs (2 to 4 atoms): 19 to 21 s each on 8 vCPUs (AMD EPYC).", "HSE06-D3(BJ) single point of a molecule in VASP, after a rough start in RPBE, 3 runs (2 to 4 atoms): 27 to 30 s each on 8 vCPUs (AMD EPYC).", "rev-vdW-DF2 single point in VASP, after a rough start in RPBE, 7 runs (114 to 120 atoms): 120 to 243 s each on 16 vCPUs (AMD EPYC, Intel Xeon).", "RPBE single point in VASP, after a rough start in RPBE, 7 runs (114 to 120 atoms): 110 to 268 s each on 16 vCPUs (AMD EPYC, Intel Xeon).", "HSE06-D3(BJ) single point in VASP, after a rough start in RPBE, 7 runs (114 to 120 atoms): 251 to 517 s each on 32 vCPUs (AMD EPYC).", "r²SCAN+rVV10 force constants by finite differences in VASP, 7 runs (114 to 120 atoms): 2,170 to 7,189 s each on 32 vCPUs (AMD EPYC, Intel Xeon).", "r²SCAN+rVV10 force constants by finite differences in VASP, 3 runs (2 to 4 atoms): 263 to 546 s each on 8 vCPUs (AMD EPYC).", "search for adsorbed complexes with the learned potential PET-MAD and D3(BJ), 3 runs (120 atoms): 824 to 1,654 s each on 16 vCPUs (AMD EPYC, Intel Xeon)."]}